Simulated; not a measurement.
{"title": "Sn in place of Ge, by its depth in Ge(111)-2×2 with adatoms", "sort": "surface segregation", "process": "epitaxy on Ge from the vapour, or its doping, pretreatment or contamination", "equation": "Sn (deep) + Ge (shallow) → Sn (shallow) + Ge (deep)", "surface": "Ge(111)-2×2 with adatoms: one adatom over a second-layer atom (the T4 site) and one rest atom in each 2×2 unit, as a model of the clean face's larger reconstruction. It is clean.", "series": [{"series": "surface segregation, as the dopant changes (crystal: Ge; face: (111)-2×2 with adatoms; cover: none)", "what_changes": "the dopant", "here": "Sn"}, {"series": "surface segregation, as the crystal changes (dopant: Sn; face: (111)-2×2 with adatoms; cover: none)", "what_changes": "the crystal", "here": "Ge"}, {"series": "surface segregation, as the face changes (dopant: Sn; crystal: Ge; cover: none)", "what_changes": "the face", "here": "(111)-2×2 with adatoms"}], "method": {"slab": "The slab has 10 atomic layers, and was built at the bulk's r²SCAN+rVV10 lattice constants. Its lowest two layers are held, as is the underside's ending of H. The top's reconstruction and cover were chosen, and weren't tested against others. The dopant was relaxed from the lattice's sites. No other form, such as an interstitial, was searched for. For this record DFT relaxed all but the 36 held atoms of the slab's 135 (SnGe₁₂₂H₁₂), in a periodic cell of 13.86 by 13.86 Å at 60° (1.66 nm²) that is 30 Å high.", "dft": "Plane-wave PAW DFT in our DFT code, with a cutoff of 510 eV (around which the plane waves fade out), a 2×2 mesh of k-points shifted from Γ by 0.5 and 0.5 of a step, Gaussian smearing of 0.02 eV and a dipole correction. Structures were converged on r²SCAN+rVV10's own forces, to 0.03 eV/Å unless a doubt says otherwise, by our optimiser, in which a learned potential only chooses the next point. Each energy is then a single point with a search for lower electronic states, magnetic ones included. The values in HSE06-D3(BJ), rev-vdW-DF2 and RPBE are such single points on r²SCAN+rVV10's structures, and not those methods' own minima or saddles. RPBE has no dispersion term, so can put a state that dispersion binds, as it does a large adsorbed molecule, far too high.", "search": "Each slab was relaxed by DFT from the built lattice, with no search for rebuilt forms, so a lower form may exist."}, "known_errors": ["This sort of step missed our check against measurements. Against 6 measured segregation enthalpies on Si(001) and Ge(001), r²SCAN+rVV10 was off by 0.29 eV on average (53% of their mean size), and too low in 4. On the same structures the error was 0.30 eV (53%) in HSE06-D3(BJ), 0.26 eV (47%) in rev-vdW-DF2, 0.28 eV (51%) in RPBE. Of 9 differences over 0.3 eV between those cases, r²SCAN+rVV10 had the right sign in 8, and was off by 0.39 eV (72%) on average. The references are all one laboratory's, from growth that may not have reached equilibrium, and no compound was checked.", "On our structures, mostly of non-metals, VASP's single points repeated 133 of r²SCAN+rVV10's barriers to 0.008 eV on average (1% of their mean size), and 159 reaction energies to 0.012 eV (1%). A finer k-mesh moved such values by under 0.01 eV on average (under 1%), and by 0.17 eV at most.", "Segregation energies can depend more on the k-mesh than that average, where the dopant gives a carrier. A dopant can also give its carrier to the surface's own states, and its energy then needn't have levelled off by the deep reference's layer.", "Energies are electronic ones, extrapolated to no smearing, with no zero-point, thermal or entropy terms and no spin–orbit coupling. They hold for this slab and coverage, and the slab's size wasn't varied for this case."], "values": [{"quantity": "segregation energy to an adatom's place", "definition": "The neutral slab's energy with the Sn atom there, less that with it in the sixth atomic layer, so it's negative where the shallower site is favoured. There is one Sn atom to 166 Å² of the face, so neither state is the dilute bulk's. Where a layer has several such sites, the lowest counts.", "eV": {"r²SCAN+rVV10": -0.66, "HSE06-D3(BJ)": -0.57, "rev-vdW-DF2": -0.65, "RPBE": -0.68}, "agreement": "The slab's 3 methods with dispersion agree on the sign, and span 0.09 eV, or 14% of r²SCAN+rVV10's value. RPBE, without dispersion, has the same sign as r²SCAN+rVV10."}, {"quantity": "segregation energy to the top atomic layer (a site that bears an adatom)", "definition": "As for the value before, at this site.", "eV": {"r²SCAN+rVV10": -0.35, "HSE06-D3(BJ)": -0.32, "rev-vdW-DF2": -0.3, "RPBE": -0.29}, "agreement": "The slab's 3 methods with dispersion agree on the sign, and span 0.05 eV, or 14% of r²SCAN+rVV10's value. RPBE, without dispersion, has the same sign as r²SCAN+rVV10."}, {"quantity": "segregation energy to the top atomic layer (a threefold site)", "definition": "As for the value before, at this site.", "eV": {"r²SCAN+rVV10": -0.27, "HSE06-D3(BJ)": -0.23, "rev-vdW-DF2": -0.28, "RPBE": -0.28}, "agreement": "The slab's 3 methods with dispersion agree on the sign, and span 0.05 eV, or 19% of r²SCAN+rVV10's value. RPBE, without dispersion, has the same sign as r²SCAN+rVV10."}, {"quantity": "segregation energy to the second atomic layer", "definition": "As for the value before, at this site.", "eV": {"r²SCAN+rVV10": -0.3, "HSE06-D3(BJ)": -0.27, "rev-vdW-DF2": -0.25, "RPBE": -0.26}, "agreement": "The slab's 3 methods with dispersion agree on the sign, and span 0.05 eV, or 17% of r²SCAN+rVV10's value. RPBE, without dispersion, has the same sign as r²SCAN+rVV10."}, {"quantity": "segregation energy to the third atomic layer", "definition": "As for the value before, at this site.", "eV": {"r²SCAN+rVV10": -0.13, "HSE06-D3(BJ)": -0.13, "rev-vdW-DF2": -0.1, "RPBE": -0.1}, "agreement": "The slab's 3 methods with dispersion agree on the sign, and span 0.03 eV, or 23% of r²SCAN+rVV10's value. RPBE, without dispersion, has the same sign as r²SCAN+rVV10."}], "states": {"about": "All of these are r²SCAN+rVV10's, unless a key names another method. An atom's number is its place in the cell, and a bonded neighbour is any atom within about 1.3 times the sum of the covalent radii, which at a saddle can be a mere contact. Bader's charges are left out where their basins were doubtful, and on a slab with covalent bonds between like atoms, where their signs can mislead. Löwdin's are on another scale, and are too positive by the electrons that their orbitals miss, as their mean shows. A slab's gap and edges are those of the whole thin slab at its k-points, surface states and underside included, so they aren't the material's own. Those points omit Γ, so they can overstate even the slab's gap, and serve only to compare states. The dipole is the whole cell's, and is positive where its positive end is on top.", "each": [{"state": "Sn in an adatom's place", "formula": "SnGe₁₂₂H₁₂", "forms_relaxed_by_dft": 1, "bonded_neighbours_Å": {"Sn134": "Ge16 2.79, Ge4 2.81, Ge2 2.81, Ge6 2.82"}, "loewdin_charges_e": {"Sn134": 0.28, "mean of all atoms": 0.03}, "gap_eV": {"r²SCAN+rVV10": 0.49, "HSE06-D3(BJ)": 0.74}, "band_edges_from_the_vacuum_eV": {"r²SCAN+rVV10": {"highest_filled": -4.74, "lowest_empty": -4.26}, "HSE06-D3(BJ)": {"highest_filled": -4.81, "lowest_empty": -4.07}}, "dipole_e_Å": -0.23, "positions_Å": "Ge2 9.27 0.06 21.30; Ge4 12.64 2.00 21.30; Ge6 9.26 3.96 21.31; Ge16 10.39 2.01 20.21; Sn134 10.39 2.00 23.00"}, {"state": "Sn in the top atomic layer (a site that bears an adatom)", "formula": "SnGe₁₂₂H₁₂", "forms_relaxed_by_dft": 1, "bonded_neighbours_Å": {"Sn6": "Ge20 2.65, Ge17 2.65, Ge16 2.68, Ge134 2.77"}, "loewdin_charges_e": {"Sn6": 0.25, "mean of all atoms": 0.03}, "gap_eV": {"r²SCAN+rVV10": 0.57, "HSE06-D3(BJ)": 0.84}, "band_edges_from_the_vacuum_eV": {"r²SCAN+rVV10": {"highest_filled": -4.78, "lowest_empty": -4.21}, "HSE06-D3(BJ)": {"highest_filled": -4.85, "lowest_empty": -4.0}}, "dipole_e_Å": -0.27, "positions_Å": "Sn6 9.27 3.95 21.43; Ge16 10.45 1.90 20.16; Ge17 6.70 3.87 20.76; Ge20 10.62 6.13 20.76; Ge134 10.48 1.85 22.78"}, {"state": "Sn in the top atomic layer (a threefold site)", "formula": "SnGe₁₂₂H₁₂", "forms_relaxed_by_dft": 1, "bonded_neighbours_Å": {"Sn3": "Ge14 2.67, Ge17 2.67, Ge15 2.67"}, "loewdin_charges_e": {"Sn3": 0.11, "mean of all atoms": 0.03}, "gap_eV": {"r²SCAN+rVV10": 0.58, "HSE06-D3(BJ)": 0.85}, "band_edges_from_the_vacuum_eV": {"r²SCAN+rVV10": {"highest_filled": -4.77, "lowest_empty": -4.19}, "HSE06-D3(BJ)": {"highest_filled": -4.84, "lowest_empty": -3.99}}, "dipole_e_Å": -0.27, "positions_Å": "Sn3 5.77 2.00 22.28; Ge14 6.87 0.10 20.78; Ge15 3.57 2.01 20.78; Ge17 6.87 3.91 20.78"}, {"state": "Sn in the second atomic layer", "formula": "SnGe₁₂₂H₁₂", "forms_relaxed_by_dft": 2, "bonded_neighbours_Å": {"Sn17": "Ge3 2.63, Ge7 2.64, Ge6 2.65, Ge29 2.68"}, "loewdin_charges_e": {"Sn17": 0.27, "mean of all atoms": 0.03}, "gap_eV": {"r²SCAN+rVV10": 0.58, "HSE06-D3(BJ)": 0.85}, "band_edges_from_the_vacuum_eV": {"r²SCAN+rVV10": {"highest_filled": -4.79, "lowest_empty": -4.21}, "HSE06-D3(BJ)": {"highest_filled": -4.85, "lowest_empty": -4.0}}, "dipole_e_Å": -0.28, "positions_Å": "Ge3 5.67 1.82 22.16; Ge6 9.41 3.91 21.39; Ge7 5.60 6.11 21.38; Sn17 6.82 3.82 20.90; Ge29 6.93 4.00 18.23"}, {"state": "Sn in the third atomic layer", "formula": "SnGe₁₂₂H₁₂", "forms_relaxed_by_dft": 2, "bonded_neighbours_Å": {"Sn29": "Ge43 2.60, Ge40 2.61, Ge41 2.61, Ge17 2.65"}, "loewdin_charges_e": {"Sn29": 0.27, "mean of all atoms": 0.03}, "gap_eV": {"r²SCAN+rVV10": 0.59, "HSE06-D3(BJ)": 0.86}, "band_edges_from_the_vacuum_eV": {"r²SCAN+rVV10": {"highest_filled": -4.81, "lowest_empty": -4.21}, "HSE06-D3(BJ)": {"highest_filled": -4.87, "lowest_empty": -4.01}}, "dipole_e_Å": -0.28, "positions_Å": "Ge17 6.83 3.85 21.01; Sn29 6.94 4.01 18.37; Ge40 8.05 1.91 17.29; Ge41 4.56 3.93 17.29; Ge43 8.14 6.10 17.40"}, {"state": "Sn in the sixth atomic layer", "formula": "SnGe₁₂₂H₁₂", "forms_relaxed_by_dft": 2, "bonded_neighbours_Å": {"Sn66": "Ge55 2.59, Ge54 2.59, Ge52 2.59, Ge78 2.59"}, "loewdin_charges_e": {"Sn66": 0.25, "mean of all atoms": 0.03}, "gap_eV": {"r²SCAN+rVV10": 0.58, "HSE06-D3(BJ)": 0.85}, "band_edges_from_the_vacuum_eV": {"r²SCAN+rVV10": {"highest_filled": -4.8, "lowest_empty": -4.22}, "HSE06-D3(BJ)": {"highest_filled": -4.86, "lowest_empty": -4.01}}, "dipole_e_Å": -0.28, "positions_Å": "Ge52 7.99 1.89 14.92; Ge54 11.69 4.03 14.92; Ge55 8.02 6.11 15.02; Sn66 9.23 4.01 14.12; Ge78 9.24 4.00 11.53"}]}, "run_times": ["r²SCAN+rVV10 relaxation in our DFT code, with the learned potential PET-MAD choosing the steps, 9 runs (135 atoms): 313 to 1,074 s each on 16 vCPUs (AMD EPYC, Intel Xeon).", "r²SCAN+rVV10 single point in our DFT code, with a search for lower electronic states, 9 runs (135 atoms): 715 to 1,650 s each on 16 vCPUs (AMD EPYC, AMD EPYC 9755, Intel Xeon, Intel Xeon 6975P-C, Intel Xeon Platinum 8488C).", "rev-vdW-DF2 single point in our DFT code, with a search for lower electronic states, 6 runs (135 atoms): 458 to 1,794 s each on 16 vCPUs (AMD EPYC, AMD EPYC 9755, Intel Xeon).", "RPBE single point in our DFT code, with a search for lower electronic states, 6 runs (135 atoms): 360 to 655 s each on 16 vCPUs (AMD EPYC, AMD EPYC 9755, Intel Xeon).", "HSE06-D3(BJ) single point in our DFT code, with a search for lower electronic states, 6 runs (135 atoms): 44 to 48 s each on one H100."]}